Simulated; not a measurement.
{"formula": "MgPd3", "space_group": "Fm-3m", "property": "relaxed structure and formation energy", "method": {"name": "r²SCAN", "program": "dft", "known_error": "On alloys and other crystals with few anions or none in our tests, it missed measured formation enthalpies by 0.05 eV per atom and volumes by 1.5% on average. Its competing phases and elements may have used any of our builds. Put on one zero, their energies agreed within 0.13 meV per atom in nine of ten, but about one magnetic run in fifty ended in another state."}, "notes": ["A learned potential took the relaxation's first steps, and DFT finished it. No distortion of lower symmetry was looked for, except any that an order of spins or orbitals brings, so the crystal may be unstable against one.", "The hull is built from a list of measured and predicted phases of these elements, in the same method. Most of those were relaxed by a learned potential and then loosely by DFT, which in a few left the potential's cell as it was.", "In our tests the cohesive energies of 22 transition metals missed by 0.4 eV per atom on average, and a compound carries its elements' errors in proportion.", "A label such as Pd1 counts that element's sites, in the structure's order.", "The formation energy is relative to hcp Mg and fcc Pd (ferromagnetic in r²SCAN, unlike the real metal; the moments lower that metal by about 10 meV per Pd atom)."], "caution": "Some of these results are doubtful; see the notes after them.", "structure": {"cell": {"a": 6.26}, "sites": [["Mg", "4a", 0, 0, 0], ["Pd", "4b", 0.5, 0.5, 0.5], ["Pd", "8c", 0.25, 0.25, 0.25]], "relaxed_in": "r²SCAN", "before_relaxation": {"source": "a calculated one from the Alexandria database", "space_group": "Fm-3m", "cell": {"a": 6.32}, "sites": [["Mg", "4a", 0, 0, 0], ["Pd", "4b", 0.5, 0.5, 0.5], ["Pd", "8c", 0.25, 0.25, 0.25]]}}, "values": {"formation_energy_eV_per_atom": -0.427, "energy_above_hull_meV_per_atom": 43, "cohesive_energy_eV_per_atom": 3.93, "band_gap_eV": 0.0, "states_at_fermi_level_per_eV_per_atom": 0.27, "unenhanced_sommerfeld_coefficient_mJ_per_K2_per_mol_of_atoms": 0.63, "density_g_per_cm3": 9.3, "volume_Å3_per_atom": 15.33, "magnetic_order": "none", "dimensions_of_bonding": 3, "is_polar": false, "nearest_neighbours_Å": {"Mg–Pd": 2.71, "Pd–Pd": 2.71}, "neighbours": {"Mg": "14 Pd (8 at 2.71 and 6 at 3.13 Å)", "Pd1": "8 Pd at 2.71 Å and 6 Mg at 3.13 Å", "Pd2": "4 Mg at 2.71 Å and 10 Pd (4 at 2.71 and 6 at 3.13 Å)"}, "lowest_mixture_of_other_formulas": [{"formula": "MgPd4", "space_group": "I4/m", "share_of_atoms": 0.625, "formation_energy_eV_per_atom": -0.387, "structure_is_from": "Alexandria"}, {"formula": "MgPd2", "space_group": "Pnma", "share_of_atoms": 0.375, "formation_energy_eV_per_atom": -0.587, "structure_is_from": "the Materials Project"}], "energy_above_that_mixture_meV_per_atom": 35}, "notes_on_the_results": {"notes": ["The states at the Fermi level are averaged over about 0.1 eV. Its bands overlap so little that this average may be what gives it most of them, so they and the Sommerfeld coefficient are only rough.", "The crystal lies 43 meV per atom above another structure of this formula, one from the Materials Project in space group I4/mmm. That structure has a formation energy of −0.471 eV per atom and 15.2 Å³ per atom, and is listed with 8 atoms in its primitive cell. On its own mesh of k-points, that structure's gap is zero in r²SCAN.", "No lower state came from starting with parallel or opposed spins.", "It has no gap, as the valence and conduction bands overlap, by at least 0.12 eV."]}, "run_times": {"relaxation_and_ground_state": ["The learned potential PET-MAD, first guess at the structure, which DFT may not use (4 atoms): 11 s on 4 vCPUs (AMD EPYC).", "r²SCAN single point, 8 runs: from 3 s (4 atoms, 864 k-points) to 8 s (8 atoms, 256 k-points, spin-polarised, light settings) on 4 vCPUs (AMD EPYC), summing to 41 s.", "r²SCAN relaxation, 3 runs (4 atoms): from 4 s (9×9×9 k-mesh, 4 steps) to 8 s (15×15×15 k-mesh, 4 steps) on 4 vCPUs (AMD EPYC), summing to 17 s.", "r²SCAN single point with band energies, 4 runs (4 atoms, 9×9×9 k-mesh): from 4 s (bands at 11 k-points) to 6 s (bands at 134 k-points) on 4 vCPUs (AMD EPYC), summing to 20 s.", "Together these used 5.9 vCPU-minutes."]}}